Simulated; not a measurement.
{"formula": "CoBr2", "space_group": "P-3m1", "property": "relaxed structure and ground state", "method": {"name": "r²SCAN+U+rVV10 (U = 2.3 eV on Co)", "program": "dft", "in_general": "The crystal is relaxed with density functional theory in a plane-wave PAW code, using r²SCAN+U+rVV10, with spin. That is r²SCAN, a meta-GGA functional, with the nonlocal rVV10 term for dispersion forces and Dudarev's U of 1.4 eV on Ti, 1 eV on V, 1 eV on Cr, 1.7 eV on Mn, 2.5 eV on Fe, 2.3 eV on Co, 2.4 eV on Ni, 2.7 eV on Mo and 3 eV on W. DFT starts from a learned potential's guess (PET-MAD or PET-OMat) where that lies near the starting structure, and from the starting structure too where the guess goes far. A few collinear magnetic orders are tried wherever a moment survives, and the relaxation keeps the starting symmetry unless such an order, or an order of the orbitals, lowers it. All this is at 0 K, for perfectly ordered crystals, without zero-point energy or spin–orbit coupling. Each U acts on the metal's d orbitals, made orthogonal to its neighbours' orbitals. Shinagawa et al. fitted the values to oxides' enthalpies and cathodes' voltages (2026, arXiv:2611.35542), and we refitted V's and Fe's to measured enthalpies, since theirs act on other orbitals and are too strong on these. With a U the d electrons can settle in several states. So where a magnetic ion's electrons have a choice of orbitals, or a magnet has little or no gap, the DFT code searches for the lowest state within the cell. Where its orbitals have less symmetry than the crystal, the atoms are free to follow. Bonding puts some charge into orbitals that are formally empty, most often under 0.4 of an electron for each orbital and spin, but up to about 0.75 in those that point at the anions around trivalent or tetravalent Mn or Ni. So a d shell's printed occupations add up to more than its ion's count, by about 0.3 for a divalent ion in an oxide, 1 for a trivalent one, 2 for a tetravalent one, and 2 to 4.5 where it is formally empty.", "caveats": ["The reference energies of O₂, F₂, Cl₂ and each metal with a U, and most values of U, were fitted to measured formation enthalpies, which may have included this crystal's."]}, "caution": "Some of these results are doubtful; see the notes after them.", "values": {"volume_Å3_per_atom": 24.7, "density_g_per_cm3": 4.9, "formation_energy_eV_per_atom": -0.68, "band_gap_eV": 2.66, "least_direct_gap_eV": 2.66, "magnetic_order": "antiferromagnetic", "net_spin_moment_μB_per_formula_unit": 0.0, "largest_atomic_spin_moment_μB": 2.66}, "structure": {"cell": {"a": 3.745, "c": 6.101}, "sites": [["Co", "1a", 0, 0, 0], ["Br", "2d", "1/3", "2/3", 0.2356]], "relaxed_in": "r²SCAN+U+rVV10 (U = 2.3 eV on Co)", "starting_structure": "a calculated one from the Materials Project", "before_relaxation": {"space_group": "P-3m1", "cell": {"a": 3.743, "c": 6.413}, "sites": [["Co", "1a", 0, 0, 0], ["Br", "2d", "1/3", "2/3", 0.222]]}}, "measured": ["Measured at an unlisted temperature: a = 3.728 Å and c = 6.169 Å (Wilkinson et al., Physical Review, 1959; COD 9016149). The relaxed volume is 0.2% smaller. Only the cell is compared, since that entry's coordinates are uncertain."], "notes_on_the_results": {"notes": ["Relaxed CoBr₂: space group P-3m1, 3 atoms in the primitive cell, 24.70 Å³ per atom, 4.90 g/cm³", "Neighbours: Co has 6 Br at 2.60 Å [CoBr₆ octahedron]. Br has 3 Co at 2.60 Å. The shortest Co–Co distance is 3.74 Å.", "The strongest bonds, judged by their lengths, form layers, and the shortest contact between those is Br–Br at 3.88 Å.", "Formation energy: −0.680 eV per atom, from Co's fitted energy and solid Br₂ (space group Cmce).", "Magnetism: antiferromagnetic, with no net moment. Spins are parallel out to 3.74 Å, and opposed in all of the Co–Co pairs at 6.10 Å and in none at 6.49 Å. The spins form alternating (001) layers, 6.1 Å apart. The moments within atomic spheres, whose radii are about 0.4 of each atom's shortest bond and so grow with it, are Co ±2.66, Br ±0.10 μB.", "This is the lowest state found from seven collinear starts. On the structure relaxed from parallel spins, rougher runs with fewer k-points give the states these energies in meV per Co, by the share of Co–Co pairs that are opposed: this order (none at 3.75 Å, all at 6.11 Å and none at 6.49 Å), −2.3; parallel, 0; 2/3 at 3.75 Å, all at 6.11 Å and 1/3 at 6.49 Å, +1.1; 2/3 at 3.75 Å, none at 6.11 Å and 1/3 at 6.49 Å, +1.4. With each relaxed and with the full k-points, this state lies 2.3 meV per Co below parallel spins. The list leaves out further states, from +2.9 up.", "Occupations of the d shells' natural orbitals, out of 1 for each spin, with U = 2.3 eV on Co: Co, majority 1.00 × 5 and minority 0.99 × 2, 0.15 × 2, 0.03.", "These electrons may settle in several states, and this is the lowest that a search found in this cell.", "Band gap (r²SCAN+U+rVV10): 2.66 eV, direct. That is in the zone of the magnetic cell, which is twice as large as the crystal's primitive cell and folds its bands."]}, "run_times": {"this_calculation": ["r²SCAN+U+rVV10 single point, 19 runs: from 5 s (3 atoms, 108 k-points, light settings) to 43 s (3 atoms, 128 k-points, spin-polarised) on 4 vCPUs (Intel Xeon), summing to 4.4 min.", "r²SCAN+U+rVV10 search for the lowest filling of the orbitals, 4 runs (spin-polarised, light settings): from 10 s (3 atoms, 36 k-points) to 2.8 min (3 atoms, 32 k-points) on 4 vCPUs (Intel Xeon), summing to 3.3 min.", "r²SCAN+U+rVV10 relaxation, 2 runs (3 atoms, 144 k-points, spin-polarised): 13 s (2 steps) and 64 s (12 steps) on 4 vCPUs (Intel Xeon).", "r²SCAN+U+rVV10 relaxation, 4 runs (spin-polarised): from 38 s (3 atoms, 600 k-points, 3 steps) to 18 min (3 atoms, 600 k-points, 20 steps) on 16 vCPUs (Intel Xeon), summing to 25 min.", "r²SCAN+U+rVV10 single point with band energies (6 atoms, 300 k-points, bands at 61 k-points, spin-polarised): 15 s on 16 vCPUs (Intel Xeon).", "r²SCAN+U+rVV10 single point with band energies (6 atoms, 300 k-points, bands at 9 k-points, spin-polarised): 16 s on 4 vCPUs (Intel Xeon).", "Together these used 7.3 vCPU-hours."]}}